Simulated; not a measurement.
{"material": "amorphous Al₂Mg₂O₅ on InSb", "family": "amorphous insulators on silicon, germanium and other cubic channels", "design": {"channel": "InSb", "host": "Mg", "guest": "Al", "share": 0.5, "nitrogen": 0}, "what": "one cell of amorphous Al₂Mg₂O₅", "formula": "Al28Mg28O70", "method": "Quenched from the melt with the learned potential PET-MAD, which also gave the vibrations, and relaxed with its cell in r²SCAN (our DFT code). The gap with vibrations is from one snapshot, so its difference from the gap at rest is noisy. A gap is at Γ. It passes over one filled level for every 20 anions, and up to as many empty ones that are spread over fewer than ten atoms. The optical permittivity is from r²SCAN in VASP.", "check_against_measurements": {"summary": "This method failed its check, against internal photoemission from one group on 12 channels and photoemission from seven groups on silicon. Between channels, a change in the insulator's conduction edge over the channel's valence edge was 0.68 eV off (root mean square), where 0.5 was allowed and predicting no change gives 0.70. A change of insulator was 0.69 eV off for electrons, against 0.64, and 0.87 for holes, against 0.92. Without silica, both were about twice as far off as predicting no change. Against internal photoemission, the conduction edges of insulators other than silica lay 0.5 eV too low on silicon, on average, and 0.5 eV too high on germanium. Barriers for holes were 0.7 eV too high on average, and Al₂O₃'s and HfO₂'s on silicon 0.9 to 2.3 eV too high. Nine of the alloy channels weren't compared, SiGe among them. The channel's gap, which the barrier for electrons subtracts, is unchecked, as are the density, the permittivity and the bonds.", "properties": {}}, "caveats": ["By our own rule, a cell is partly crystallised if its cations' strongest Bragg peak is over half a perfect crystal's. Glassy ones have 0.15 to 0.4 of it, and some lie between.", "The hybrid's gaps of these glasses can miss those of real films by about 2 eV either way. Silica's is 9.9 eV against a measured 8.9 (Afanas'ev and Stesmans, 2000)."], "quench_ps": 13.8, "partly_crystallised": false, "density_g_cm3": 2.924, "optical_permittivity_zz": 2.74, "gap_ev": {"r2scan": 4.017, "hse06": 5.06, "dielectric_dependent_pbe0": 6.926, "dielectric_dependent_pbe0_with_vibrations": 6.629}, "cations": {"Al": {"anions_around": 4.214, "median_bond_angstrom": 1.78}, "Mg": {"anions_around": 4.571, "median_bond_angstrom": 2.019}}, "largest_force_left_ev_angstrom": 0.015, "structure_from_learned_potential": {"lattice_angstrom": [[11.295, 0.0, 0.0], [0.0, 11.295, 0.0], [0.0, 0.0, 11.295]], "sites_fractional": [["Al", 0.7623, 0.8271, 0.4396], ["O", 0.155, 0.4577, 0.0427], ["O", 0.4119, 0.4758, 0.7758], ["O", 0.7489, 0.95, 0.0876], ["O", 0.8908, 0.2372, 0.4676], ["Al", 0.6638, 0.8335, 0.1538], ["Mg", 0.0871, 0.0441, 0.3337], ["Mg", 0.4714, 0.7175, 0.7152], ["O", 0.4264, 0.0688, 0.9156], ["Al", 0.0524, 0.8228, 0.4681], ["Mg", 0.5726, 0.5815, 0.175], ["O", 0.9635, 0.0805, 0.2241], ["O", 0.1547, 0.4982, 0.77], ["Al", 0.7032, 0.6154, 0.6036], ["O", 0.9405, 0.0981, 0.9019], ["Al", 0.2505, 0.1155, 0.1173], ["Al", 0.8576, 0.8055, 0.7013], ["O", 0.0794, 0.2765, 0.7081], ["Al", 0.5066, 0.9444, 0.3526], ["Al", 0.6264, 0.1572, 0.4334], ["Al", 0.2884, 0.574, 0.7906], ["Al", 0.8622, 0.5646, 0.0965], ["O", 0.9101, 0.897, 0.4171], ["Mg", 0.2257, 0.3159, 0.259], ["Mg", 0.8908, 0.9231, 0.2122], ["O", 0.5357, 0.2557, 0.7418], ["O", 0.6083, 0.7176, 0.0691], ["Al", 0.448, 0.3692, 0.6739], ["Mg", 0.7954, 0.9956, 0.912], ["O", 0.7593, 0.7841, 0.2727], ["Al", 0.4536, 0.9811, 0.0527], ["O", 0.5861, 0.3394, 0.2083], ["Mg", 0.6912, 0.1004, 0.1626], ["O", 0.992, 0.8389, 0.0946], ["O", 0.7736, 0.8846, 0.5975], ["O", 0.5291, 0.9015, 0.2027], ["O", 0.7, 0.4598, 0.9007], ["Mg", 0.3597, 0.9418, 0.8157], ["Al", 0.4536, 0.2129, 0.8765], ["O", 0.9577, 0.444, 0.5627], ["Mg", 0.9604, 0.1616, 0.0646], ["O", 0.3543, 0.9274, 0.39], ["O", 0.4874, 0.098, 0.3947], ["Mg", 0.2188, 0.3128, 0.9866], ["Al", 0.2258, 0.2304, 0.7294], ["O", 0.3262, 0.2616, 0.1184], ["O", 0.5231, 0.3086, 0.9779], ["O", 0.6712, 0.1045, 0.5736], ["O", 0.9869, 0.7531, 0.6268], ["O", 0.2017, 0.5042, 0.2552], ["O", 0.0446, 0.3306, 0.267], ["O", 0.3396, 0.2708, 0.3772], ["Al", 0.3219, 0.1095, 0.3932], ["Mg", 0.7263, 0.3677, 0.0625], ["O", 0.3063, 0.9747, 0.1097], ["O", 0.4511, 0.5515, 0.0655], ["O", 0.5433, 0.6509, 0.8542], ["O", 0.1628, 0.8794, 0.5727], ["Mg", 0.2794, 0.5695, 0.1006], ["O", 0.8029, 0.2257, 0.1176], ["Mg", 0.7991, 0.6063, 0.3146], ["O", 0.9635, 0.595, 0.2146], ["Mg", 0.1354, 0.7745, 0.7367], ["Al", 0.0526, 0.4585, 0.1718], ["Mg", 0.871, 0.216, 0.2874], ["O", 0.1386, 0.1575, 0.0188], ["Mg", 0.0358, 0.3399, 0.4445], ["Mg", 0.9404, 0.1722, 0.7451], ["O", 0.673, 0.0397, 0.799], ["Al", 0.4732, 0.5819, 0.4664], ["O", 0.4402, 0.4437, 0.5339], ["O", 0.6121, 0.8816, 0.4443], ["O", 0.7296, 0.462, 0.6293], ["O", 0.7947, 0.442, 0.3751], ["O", 0.3255, 0.281, 0.6242], ["O", 0.7645, 0.6806, 0.7292], ["O", 0.4483, 0.8843, 0.6693], ["Mg", 0.0699, 0.7385, 0.2168], ["O", 0.2231, 0.1202, 0.2665], ["Al", 0.1309, 0.03, 0.6062], ["Al", 0.3142, 0.3602, 0.4936], ["Al", 0.9528, 0.7767, 0.9588], ["Mg", 0.3273, 0.8188, 0.5415], ["O", 0.295, 0.6927, 0.6888], ["O", 0.1942, 0.8926, 0.8562], ["O", 0.5557, 0.6512, 0.5778], ["Al", 0.8001, 0.3638, 0.5137], ["Mg", 0.0417, 0.5242, 0.9175], ["O", 0.3089, 0.2704, 0.8526], ["Al", 0.644, 0.4073, 0.3349], ["O", 0.7903, 0.2639, 0.73], ["O", 0.1848, 0.1056, 0.4815], ["Al", 0.0387, 0.4249, 0.6982], ["O", 0.0709, 0.6968, 0.8986], ["O", 0.936, 0.4378, 0.0542], ["O", 0.207, 0.0787, 0.7338], ["Al", 0.2037, 0.5751, 0.3965], ["Mg", 0.9537, 0.6122, 0.5337], ["O", 0.5664, 0.546, 0.3461], ["Al", 0.6677, 0.1675, 0.7174], ["O", 0.1159, 0.873, 0.3271], ["O", 0.0786, 0.6674, 0.4248], ["Mg", 0.8477, 0.0509, 0.5159], ["O", 0.6441, 0.3091, 0.4588], ["O", 0.3109, 0.6459, 0.9286], ["Mg", 0.2162, 0.784, 0.9845], ["O", 0.8841, 0.8601, 0.845], ["Mg", 0.6108, 0.9424, 0.6282], ["Mg", 0.1076, 0.0363, 0.8869], ["Mg", 0.2736, 0.8672, 0.2457], ["O", 0.7309, 0.102, 0.3335], ["Al", 0.4852, 0.2606, 0.122], ["O", 0.1843, 0.4397, 0.4796], ["O", 0.3375, 0.652, 0.4324], ["Al", 0.4664, 0.6975, 0.9815], ["Al", 0.7828, 0.4158, 0.7758], ["O", 0.4338, 0.8489, 0.965], ["O", 0.9282, 0.458, 0.8004], ["O", 0.5243, 0.111, 0.1215], ["Mg", 0.7082, 0.6479, 0.8934], ["O", 0.9796, 0.0493, 0.6291], ["O", 0.732, 0.5223, 0.1649], ["O", 0.7919, 0.6689, 0.4809], ["O", 0.23, 0.7295, 0.1503], ["O", 0.8464, 0.6685, 0.9891], ["Mg", 0.5199, 0.4753, 0.9143]]}, "structure_after_r2scan": {"lattice_angstrom": [[11.168, 0.032, 0.017], [0.032, 11.599, -0.008], [0.017, -0.008, 11.204]], "sites_fractional": [["Al", 0.7614, 0.8218, 0.4405], ["O", 0.1528, 0.4583, 0.0366], ["O", 0.4079, 0.4721, 0.7826], ["O", 0.7543, 0.9483, 0.0899], ["O", 0.89, 0.2462, 0.4652], ["Al", 0.6668, 0.8341, 0.1539], ["Mg", 0.098, 0.0443, 0.3337], ["Mg", 0.4741, 0.7205, 0.7158], ["O", 0.4237, 0.0673, 0.9182], ["Al", 0.0518, 0.824, 0.4674], ["Mg", 0.5713, 0.5884, 0.1786], ["O", 0.9684, 0.0783, 0.2272], ["O", 0.1527, 0.5029, 0.765], ["Al", 0.704, 0.611, 0.6041], ["O", 0.944, 0.0936, 0.8994], ["Al", 0.2561, 0.1216, 0.1187], ["Al", 0.8564, 0.8007, 0.7026], ["O", 0.0772, 0.2792, 0.7103], ["Al", 0.5049, 0.9409, 0.3531], ["Al", 0.6227, 0.1563, 0.4331], ["Al", 0.2883, 0.5754, 0.7897], ["Al", 0.8597, 0.5672, 0.0973], ["O", 0.9069, 0.8919, 0.4157], ["Mg", 0.2275, 0.3245, 0.2555], ["Mg", 0.8986, 0.9233, 0.2157], ["O", 0.5316, 0.2505, 0.7391], ["O", 0.6068, 0.7205, 0.0724], ["Al", 0.4432, 0.3665, 0.6805], ["Mg", 0.7984, 0.9943, 0.9105], ["O", 0.7564, 0.7775, 0.2741], ["Al", 0.4541, 0.9809, 0.0575], ["O", 0.5901, 0.3375, 0.2062], ["Mg", 0.6929, 0.0972, 0.1618], ["O", 0.9931, 0.8352, 0.0953], ["O", 0.7727, 0.8809, 0.6012], ["O", 0.534, 0.9092, 0.1993], ["O", 0.6989, 0.4587, 0.9023], ["Mg", 0.364, 0.9379, 0.8203], ["Al", 0.4523, 0.2078, 0.8765], ["O", 0.9568, 0.4495, 0.5629], ["Mg", 0.9632, 0.1558, 0.0647], ["O", 0.3641, 0.8932, 0.3886], ["O", 0.4796, 0.0931, 0.3977], ["Mg", 0.2166, 0.3134, 0.9833], ["Al", 0.2231, 0.2276, 0.7258], ["O", 0.328, 0.2655, 0.116], ["O", 0.5211, 0.3062, 0.9734], ["O", 0.6699, 0.1031, 0.5732], ["O", 0.9885, 0.7546, 0.6257], ["O", 0.1997, 0.506, 0.2505], ["O", 0.045, 0.3343, 0.2621], ["O", 0.3449, 0.2872, 0.3763], ["Al", 0.3237, 0.1364, 0.3953], ["Mg", 0.7419, 0.3691, 0.0672], ["O", 0.3058, 0.9807, 0.118], ["O", 0.4515, 0.5548, 0.0669], ["O", 0.5431, 0.6505, 0.8544], ["O", 0.1631, 0.88, 0.5724], ["Mg", 0.2774, 0.5713, 0.0966], ["O", 0.8063, 0.221, 0.117], ["Mg", 0.7964, 0.6035, 0.3173], ["O", 0.9646, 0.5944, 0.2132], ["Mg", 0.1373, 0.7768, 0.7359], ["Al", 0.0507, 0.4596, 0.1681], ["Mg", 0.8718, 0.2099, 0.2885], ["O", 0.1411, 0.1588, 0.0199], ["Mg", 0.0281, 0.3512, 0.4376], ["Mg", 0.9414, 0.1702, 0.7414], ["O", 0.6741, 0.0444, 0.801], ["Al", 0.4715, 0.5789, 0.471], ["O", 0.4401, 0.4465, 0.5431], ["O", 0.618, 0.8894, 0.4435], ["O", 0.7254, 0.4602, 0.6308], ["O", 0.7881, 0.4446, 0.3781], ["O", 0.3209, 0.2838, 0.6205], ["O", 0.768, 0.6758, 0.7286], ["O", 0.4503, 0.8825, 0.6723], ["Mg", 0.0692, 0.737, 0.2196], ["O", 0.2268, 0.1345, 0.269], ["Al", 0.1337, 0.0275, 0.6045], ["Al", 0.3129, 0.3714, 0.4957], ["Al", 0.9514, 0.7756, 0.959], ["Mg", 0.3291, 0.8135, 0.5405], ["O", 0.2972, 0.6927, 0.6886], ["O", 0.1947, 0.8927, 0.8565], ["O", 0.5565, 0.6522, 0.5771], ["Al", 0.794, 0.3635, 0.5135], ["Mg", 0.0387, 0.5291, 0.9127], ["O", 0.3077, 0.266, 0.8492], ["Al", 0.6388, 0.4058, 0.3357], ["O", 0.7888, 0.2637, 0.7296], ["O", 0.1965, 0.1017, 0.4837], ["Al", 0.0381, 0.4244, 0.6976], ["O", 0.0707, 0.6981, 0.8962], ["O", 0.9287, 0.4395, 0.0555], ["O", 0.203, 0.0803, 0.7341], ["Al", 0.2015, 0.576, 0.3922], ["Mg", 0.9579, 0.6144, 0.536], ["O", 0.5611, 0.5408, 0.3476], ["Al", 0.6671, 0.1675, 0.717], ["O", 0.1148, 0.8758, 0.3252], ["O", 0.0783, 0.6718, 0.4198], ["Mg", 0.8418, 0.0401, 0.5139], ["O", 0.6396, 0.3053, 0.4575], ["O", 0.3102, 0.6483, 0.9278], ["Mg", 0.2131, 0.7818, 0.983], ["O", 0.881, 0.8572, 0.8459], ["Mg", 0.6101, 0.944, 0.6278], ["Mg", 0.114, 0.037, 0.8885], ["Mg", 0.2761, 0.8617, 0.2451], ["O", 0.7304, 0.1027, 0.3342], ["Al", 0.4894, 0.2609, 0.1192], ["O", 0.1799, 0.4446, 0.4758], ["O", 0.3354, 0.6435, 0.4336], ["Al", 0.4662, 0.6994, 0.9823], ["Al", 0.7805, 0.4117, 0.7765], ["O", 0.4324, 0.8493, 0.9695], ["O", 0.9264, 0.4543, 0.8017], ["O", 0.5241, 0.1138, 0.1211], ["Mg", 0.7092, 0.6411, 0.8915], ["O", 0.9801, 0.0525, 0.6193], ["O", 0.7295, 0.5251, 0.1661], ["O", 0.7929, 0.6676, 0.4827], ["O", 0.2304, 0.7284, 0.1499], ["O", 0.8478, 0.6664, 0.9874], ["Mg", 0.5184, 0.4738, 0.9201]]}, "run_times": ["r²SCAN and HSE06 on the channel's crystal in our DFT code (8 atoms): 59 s on 16 vCPUs (AMD EPYC).", "melt, quench and vibrations of the glass with PET-MAD, 6 runs (126 atoms): 1,269 to 2,663 s each on 4 vCPUs (AMD EPYC, Intel Xeon).", "r²SCAN relaxation of the glass in our DFT code, 6 runs (126 atoms): 90 to 244 s each on 16 vCPUs (AMD EPYC, Intel Xeon).", "levels of the glass in our DFT code, once with HSE06 and twice with dielectric-dependent PBE0, 6 runs (126 atoms): 185 to 324 s each on 16 vCPUs (AMD EPYC).", "melt and quench of the insulator on the channel with PET-MAD, 10 runs (325 atoms): 1,461 to 1,950 s each on 16 vCPUs (AMD EPYC, Intel Xeon).", "r²SCAN relaxation of the stack in our DFT code, 10 runs (325 atoms): 533 to 890 s each on 16 vCPUs (AMD EPYC, Intel Xeon)."]}